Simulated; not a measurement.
{"formula": "Ag2Pb3Bi7Cu3S16", "space_group": "P2_1/m", "property": "relaxed structure and formation energy", "method": {"name": "r²SCAN", "program": "dft", "known_error": "On compounds other than oxides and halides in our tests, it missed measured formation enthalpies by 0.06 eV per atom and volumes by 1.6% on average. Its competing phases and elements may have used any of our builds. Put on one zero, their energies agreed within 0.13 meV per atom in nine of ten, but about one magnetic run in fifty ended in another state."}, "notes": ["The values with spin–orbit coupling rest on a further run, with no atom moved. All the others leave it out. In our tests on four compounds of Pb, formation energies lay 0.12 eV per atom below measured enthalpies on average without the coupling, and 0.03 below with it.", "The hull is built from a list of measured and predicted phases of these elements, in the same method. Most of those were relaxed by a learned potential and then loosely by DFT, which in a few left the potential's cell as it was.", "In our tests the cohesive energies of 22 transition metals missed by 0.4 eV per atom on average, and a compound carries its elements' errors in proportion.", "Without spin–orbit coupling, which lowers free atoms of Tl, Pb, Bi and Po, the cohesive energy is too high.", "A label such as Ag1 counts that element's sites, in the structure's order.", "Our list of phases has no other structure of this formula, so none was compared.", "Its band edges weren't searched for again with spin–orbit coupling, so its gap with that may be too wide. Its two gaps alone don't show whether spin–orbit coupling has inverted the bands.", "r²SCAN puts Cu's and Ag's filled d levels too high, so such a compound's gap is typically 0.6 to 1.1 eV too narrow, and can close.", "With spin–orbit coupling a gap in r²SCAN is usually too narrow, unless the bands are inverted, so it needn't be nearer the real one than the gap without."], "caution": "Some of these results are doubtful; see the notes after them.", "structure": {"cell": {"a": 12.723, "b": 4.032, "c": 29.199, "beta": 101.88}, "sites": [["Ag", "2e", 0.062, 0.25, 0.4492], ["Ag", "2e", 0.8898, 0.25, 0.9506], ["Pb", "2e", 0.3639, 0.25, 0.1735], ["Pb", "2e", 0.6871, 0.25, 0.1592], ["Pb", "2e", 0.8229, 0.25, 0.6604], ["Bi", "2e", 0.0171, 0.25, 0.146], ["Bi", "2e", 0.1368, 0.25, 0.6434], ["Bi", "2e", 0.2186, 0.25, 0.9542], ["Bi", "2e", 0.4013, 0.25, 0.4431], ["Bi", "2e", 0.5156, 0.25, 0.6931], ["Bi", "2e", 0.5533, 0.25, 0.9442], ["Bi", "2e", 0.7384, 0.25, 0.4557], ["Cu", "2e", 0.0334, 0.25, 0.7571], ["Cu", "2e", 0.2268, 0.25, 0.2517], ["Cu", "2e", 0.7203, 0.25, 0.2618], ["S", "2e", 0.0245, 0.25, 0.3637], ["S", "2e", 0.0463, 0.25, 0.2382], ["S", "2e", 0.1115, 0.25, 0.5354], ["S", "2e", 0.1602, 0.25, 0.8588], ["S", "2e", 0.1952, 0.25, 0.7362], ["S", "2e", 0.3039, 0.25, 0.0568], ["S", "2e", 0.3564, 0.25, 0.3475], ["S", "2e", 0.4295, 0.25, 0.5468], ["S", "2e", 0.4932, 0.25, 0.8529], ["S", "2e", 0.5395, 0.25, 0.2531], ["S", "2e", 0.6202, 0.25, 0.0569], ["S", "2e", 0.6956, 0.25, 0.754], ["S", "2e", 0.7124, 0.25, 0.3627], ["S", "2e", 0.7494, 0.25, 0.5614], ["S", "2e", 0.8483, 0.25, 0.8652], ["S", "2e", 0.9218, 0.25, 0.0367]], "relaxed_in": "r²SCAN", "before_relaxation": {"source": "a measured one from the Crystallography Open Database", "space_group": "P2_1/m", "cell": {"a": 12.703, "b": 4.03, "c": 28.925, "beta": 102.48}, "sites": [["Ag", "2e", 0.0636, 0.25, 0.4483], ["Ag", "2e", 0.8872, 0.25, 0.9502], ["Pb", "2e", 0.3616, 0.25, 0.1723], ["Pb", "2e", 0.689, 0.25, 0.16], ["Pb", "2e", 0.8234, 0.25, 0.6615], ["Bi", "2e", 0.0222, 0.25, 0.1474], ["Bi", "2e", 0.1358, 0.25, 0.6444], ["Bi", "2e", 0.2153, 0.25, 0.9528], ["Bi", "2e", 0.3991, 0.25, 0.4434], ["Bi", "2e", 0.5103, 0.25, 0.6928], ["Bi", "2e", 0.5523, 0.25, 0.9438], ["Bi", "2e", 0.7384, 0.25, 0.4542], ["Cu", "2e", 0.0349, 0.25, 0.7603], ["Cu", "2e", 0.2355, 0.25, 0.258], ["Cu", "2e", 0.7212, 0.25, 0.265], ["S", "2e", 0.0215, 0.25, 0.3613], ["S", "2e", 0.0542, 0.25, 0.2393], ["S", "2e", 0.1118, 0.25, 0.5359], ["S", "2e", 0.1562, 0.25, 0.8562], ["S", "2e", 0.1965, 0.25, 0.7368], ["S", "2e", 0.3022, 0.25, 0.0574], ["S", "2e", 0.3568, 0.25, 0.347], ["S", "2e", 0.4326, 0.25, 0.5492], ["S", "2e", 0.4918, 0.25, 0.8526], ["S", "2e", 0.5397, 0.25, 0.2526], ["S", "2e", 0.6232, 0.25, 0.0587], ["S", "2e", 0.6872, 0.25, 0.7548], ["S", "2e", 0.7082, 0.25, 0.3606], ["S", "2e", 0.7545, 0.25, 0.5613], ["S", "2e", 0.8434, 0.25, 0.8637], ["S", "2e", 0.9228, 0.25, 0.0368]]}}, "values": {"formation_energy_eV_per_atom": -0.425, "energy_above_hull_meV_per_atom": 0, "cohesive_energy_eV_per_atom": 3.3, "band_gap_eV": 0.51, "gap_is_direct": false, "least_direct_gap_eV": 0.54, "density_g_per_cm3": 6.81, "volume_Å3_per_atom": 23.64, "magnetic_order": "none", "formation_energy_with_spin_orbit_eV_per_atom": -0.333, "band_gap_with_spin_orbit_eV": 0.31, "least_direct_gap_with_spin_orbit_eV": 0.37, "dimensions_of_bonding": 3, "is_polar": false, "nearest_neighbours_Å": {"Cu–S": 2.25, "Ag–S": 2.44, "Bi–S": 2.59, "Pb–S": 2.85}, "neighbours": {"Ag1 and Ag2": "6 S (2 at 2.44 to 2.47 and 4 at 3.09 to 3.20 Å, the nearest two 177° apart) [AgS₆ octahedron, uneven bonds, angles 78 to 100°]", "Pb1": "8 S at 2.87 to 3.37 Å and 1 Cu at 3.15 Å", "Pb2": "5 S (2 at 2.92, 1 at 2.93 and 2 at 3.02 Å) and 1 Cu at 2.94 Å", "Pb3": "5 S (1 at 2.85, 2 at 2.98 and 2 at 3.02 Å) and 3 Cu (2 at 3.42 and 1 at 3.47 Å) [1 more S at 3.45 Å]", "Bi1 and Bi2": "6 S at 2.64 to 3.17 Å", "Bi3, Bi4 and Bi7": "6 S at 2.67 to 3.06 Å [BiS₆ octahedron, uneven bonds, angles 85 to 96°]", "Bi5": "5 S (1 at 2.59, 2 at 2.73 and 2 at 2.99 Å)", "Bi6": "6 S at 2.62 to 3.23 Å [BiS₆ octahedron, uneven bonds, angles 85 to 96°]", "Cu1": "4 S (3 at 2.27 and 1 at 3.07 Å) and 1 Pb at 3.47 Å [CuS₃ trigonal plane]", "Cu2": "4 S (1 at 2.25, 2 at 2.27 and 1 at 2.94 Å) and 3 Pb (1 at 3.15 and 2 at 3.42 Å) [CuS₄, with angles of 84, 116, 121 and 126°]", "Cu3": "4 S (1 at 2.26, 2 at 2.28 and 1 at 2.97 Å) and 1 Pb at 2.94 Å [CuS₄, with angles of 83, 95, 118 and 124°]", "S1": "1 Ag at 2.44 Å, 2 Bi at 2.85 Å and 2 Pb at 2.98 Å", "S2 and S5": "3 Cu at 2.25 to 2.28 Å and 1 Bi at 2.64 to 2.66 Å", "S3 and S16": "3 Ag (1 at 2.46 to 2.47 and 2 at 3.09 to 3.10 Å) and 3 Bi (2 at 2.74 to 2.75 and 1 at 3.10 to 3.17 Å)", "S4 and S7": "3 Bi at 2.73 to 3.01 Å, 2 Pb at 2.92 to 3.02 Å and 1 Cu at 2.94 to 3.07 Å", "S6": "3 Bi (2 at 2.72 and 1 at 2.97 Å), 2 Ag at 3.16 Å and 1 Pb at 3.34 Å", "S8": "5 Bi (2 at 2.92, 2 at 2.93 and 1 at 2.98 Å)", "S9": "1 Bi at 2.62 Å and 4 Pb (2 at 2.92 and 2 at 3.02 Å)", "S10": "1 Cu at 2.26 Å, 2 Bi at 2.73 Å and 1 Pb at 2.87 Å", "S11": "1 Pb at 2.93 Å and 5 Bi (2 at 2.94, 2 at 2.98 and 1 at 3.23 Å)", "S12": "2 Cu at 2.27 Å (126° apart), 1 Bi at 2.59 Å and 2 Pb at 3.13 Å", "S13": "3 Bi (1 at 2.67 and 2 at 2.81 Å) and 1 Cu at 2.97 Å", "S14": "3 Bi (2 at 2.77 and 1 at 3.06 Å), 1 Pb at 2.85 Å and 2 Ag at 3.20 Å", "S15": "1 Ag at 2.44 Å, 2 Bi at 2.71 Å and 2 Pb at 3.37 Å"}, "shortest_distances_of_other_pairs_Å": {"Bi–Cu": 3.6, "Cu–Cu": 3.84, "Ag–Bi": 3.85}, "lowest_mixture_of_other_formulas": [{"formula": "AgBi3S5", "space_group": "C2/m", "share_of_atoms": 0.401, "formation_energy_eV_per_atom": -0.383, "structure_is_from": "the Materials Project"}, {"formula": "Pb7Bi4S13", "space_group": "C2/m", "share_of_atoms": 0.332, "formation_energy_eV_per_atom": -0.568, "structure_is_by_analogy": true}, {"formula": "BiCuS2", "space_group": "Pnma", "share_of_atoms": 0.147, "formation_energy_eV_per_atom": -0.361, "structure_is_from": "the Materials Project"}, {"formula": "Cu3S2", "space_group": "P-42_1m", "share_of_atoms": 0.1, "formation_energy_eV_per_atom": -0.267, "structure_is_by_analogy": true}, {"formula": "Ag", "share_of_atoms": 0.02}], "energy_above_that_mixture_meV_per_atom": -3}, "measured": ["Measured at an unlisted temperature: a = 12.703 Å, b = 4.030 Å, c = 28.925 Å and β = 102.48° (Topa et al., The Canadian Mineralogist, 2006; COD 9004983). The relaxed volume is 1.4% larger. In the measured cell, the relaxed fractional coordinates put every atom within 0.20 Å of its measured place. One Pb atom's nearest Cu in the measured crystal lies at 3.23 Å, and in the relaxed one those two lie 3.15 Å apart. Either the calculation or the measurement may be at fault, since published coordinates are often much less sure than the cell.", "Measured: density 6.899 g/cm³ (berryite, calculated from X-ray cell).", "Measured: volume 23.32 Å³/atom (diffraction)."], "notes_on_the_results": {"notes": ["DFT reaches this structure both by itself and after a learned potential has taken the relaxation's first steps. No distortion of lower symmetry was looked for, except any that an order of spins or orbitals brings, so the crystal may be unstable against one.", "With a gap as narrow as this crystal's, r²SCAN can put the wrong valley lowest, as it does in Ge.", "Through its 6 S, each Ag shares edges with 4 Ag, 2 Pb and 6 Bi, and corners with 5 Bi. Through its 8 S, Pb1 shares faces with 2 Pb, edges with 2 Ag, 1 Pb, 5 Bi and 1 Cu, and corners with 2 Pb, 3 Bi and 3 Cu. Through its 5 S, Pb2 shares edges with 3 Pb and 5 Bi, and corners with 2 Pb (Pb–S–Pb 158°), 3 Bi and 2 Cu. Through its 5 S, Pb3 shares edges with 2 Ag, 2 Pb and 4 Bi, and corners with 5 Bi and 2 Cu. Through its 5 to 6 S, each Bi shares edges with 0 to 3 Ag, 0 to 4 Pb, 2 to 7 Bi and 0 to 2 Cu, and corners with 0 to 2 Ag, 0 to 4 Pb, 0 to 4 Bi (Bi–S–Bi 113 to 176°) and 0 to 2 Cu. Through its 4 S, Cu1 shares edges with 2 Bi, and corners with 2 Pb, 2 Bi and 6 Cu (Cu–S–Cu 116 to 125°). Through its 4 S, Cu2 shares edges with 1 Pb and 2 Bi, and corners with 4 Pb, 2 Bi and 4 Cu (Cu–S–Cu 116 to 126°). Through its 4 S, Cu3 shares edges with 2 Bi, and corners with 1 Pb, 3 Bi and 4 Cu (Cu–S–Cu 116 to 124°).", "The formation energy is relative to fcc Ag, fcc Pb, rhombohedral Bi, fcc Cu and orthorhombic S₈.", "The relaxed crystal is itself among the listed phases, one from the Materials Project, and the Materials Project or the COD lists a sample in its space group.", "No moments survive from a start with parallel spins.", "The band gap is indirect, from a point near k = (0, 0.03, 0) to a point near k = (0.38, 0, 0.13). At their nearest, the two edges' k-points lie 0.20 Å⁻¹ apart. The least direct gap lies at the zone-boundary point k = (0, 0, 0.5). Here k is in the reciprocal axes of the conventional cell."]}, "run_times": {"relaxation_and_ground_state": ["The learned potential PET-MAD, first guess at the structure, which DFT may not use (62 atoms): 13 s on 4 vCPUs (Intel Xeon).", "r²SCAN single point, 6 runs (62 atoms): from 18 s (30 k-points) to 63 s (64 k-points) on 16 vCPUs, summing to 3.5 min.", "r²SCAN relaxation, 2 runs (62 atoms, 7 steps): 43 s (10 k-points) and 46 s (21 k-points) on 16 vCPUs.", "r²SCAN single point with band energies, 4 runs (62 atoms, 16 k-points): from 27 s (bands at 6 k-points) to 2.2 min (bands at 55 k-points) on 16 vCPUs, summing to 3.9 min.", "r²SCAN+SOC single point with band energies (62 atoms, 12 k-points, bands at 16 k-points): 92 s on 16 vCPUs (AMD EPYC).", "Together these used 2.8 vCPU-hours."]}}